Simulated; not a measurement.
{"formula": "Ti2V2O7", "space_group": "C2/m", "property": "lattice thermal conductivity", "of": {"temperature_K": 300}, "method": {"name": "harmonic phonons by finite displacements in r²SCAN+U", "program": "Our DFT code for the forces and phonopy 4.13 for the interpolation, with our own scripts for the force constants and sums", "known_error": "In our tests of r²SCAN, 11 of 136 crystals with a measured structure had an imaginary mode, and in 7 crystals whose lowest mode was at 20i to 73i cm⁻¹, VASP's lay within 9 cm⁻¹ of it."}, "notes": ["Wavevectors q are in the reciprocal axes of the conventional cell.", "The remaining notes are on the crystal's structure and ground state.", "In our tests on oxides, the gap in r²SCAN with a U missed measured ones by 0.5 eV on average, and was about as often too wide as too narrow.", "r²SCAN+U can choose the wrong magnetic order, or give one to a crystal that really has none."], "caution": "Some of these results are doubtful; see the notes after them.", "values": {"conductivity_W_per_m_K": null}, "structure": {"cell": {"a": 6.231, "b": 8.45, "c": 5.125, "beta": 98.86}, "sites": [["Ti", "4i", 0.2597, 0, 0.3989], ["V", "4g", 0, 0.3115, 0], ["O", "2c", 0, 0, 0.5], ["O", "4i", 0.4307, 0, 0.7421], ["O", "8j", 0.2333, 0.1845, 0.2061]], "relaxed_in": "r²SCAN+U (U = 1.4 eV on Ti and 1 eV on V)", "starting_structure": "a calculated one from the Alexandria database"}, "ground_state": {"method": "r²SCAN+U", "program": "our DFT code", "energy_above_hull_meV_per_atom": 89, "magnetic_order": "antiferromagnetic"}, "notes_on_the_results": {"notes": ["No conductivity was calculated, since the Boltzmann equation needs every phonon to be real.", "There are imaginary modes at 4 of the 6 wavevectors that were calculated. The lowest calculated mode is 88i cm⁻¹ at q = (0, 0, 1/2). It has 54% of its kinetic energy on O, 33% on Ti and 14% on V. O moves furthest. So the crystal would distort at 0 K, unless zero-point motion prevents it. Heat can make such a structure stable, which harmonic phonons can't show."]}, "run_times": {"this_property": ["Our DFT code, r²SCAN+U single point, 90 runs (spin-polarised): from 25 s (22 atoms, 96 k-points) to 3.1 min (44 atoms, 48 k-points) on 16 vCPUs (AMD EPYC), summing to 2.3 h.", "Our DFT code, PBEsol+U single point, 4 runs (22 atoms, spin-polarised): from 13 s (24 k-points, light settings) to 20 s (36 k-points) on 4 vCPUs (AMD EPYC), summing to 66 s.", "Our DFT code, PBEsol+U single point (22 atoms, 144 k-points, spin-polarised): 19 s on 16 vCPUs (AMD EPYC).", "Our DFT code, PBEsol+U search for the lowest filling of the orbitals, 2 runs (22 atoms, 12 k-points, spin-polarised, light settings): 8 to 50 s each on 4 vCPUs (AMD EPYC).", "Our DFT code, PBEsol+U relaxation (22 atoms, 36 k-points, spin-polarised, 6 steps): 18 s on 16 vCPUs (AMD EPYC).", "Our DFT code, PBEsol+U single point with band energies, 2 runs (22 atoms, 144 k-points, spin-polarised): 14 s (bands at 10 k-points) and 22 s (bands at 86 k-points) on 16 vCPUs (AMD EPYC).", "Our DFT code, PBEsol+U DFPT permittivity and Born charges with their ground state (22 atoms, 90 k-points, 144-point k-mesh for the field's response in a reduced basis, spin-polarised): 7.5 min on 16 vCPUs (AMD EPYC).", "phonopy, phonon spectrum and thermal properties from given force constants (11 atoms): 4 s on 4 vCPUs (AMD EPYC).", "phonopy, phonon density of states from given force constants (11 atoms): 3 s on 4 vCPUs (AMD EPYC).", "Together these used 40 vCPU-hours."]}}